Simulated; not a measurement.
{"material": "amorphous Si₇₈La₂₂ oxynitride with 47% N", "nominal_atomic_percent": {"La": 8.69, "N": 28.43, "O": 32.05, "Si": 30.83}, "how_its_cells_were_made": "The learned potential PET-MAD-S 1.6 cooled 6 melts of about 101 atoms (starting temperature 3800 to 4100 K) at 84 to 90 K/ps, with its pressure corrected to DFT's, to 45% of their starting temperature, and then to 300 K in a few ps. VASP, in r²SCAN+rVV10 without spin, then relaxed each glass's atoms and volume at 0 K. Springs kept the hot anions from pairing. So fast a quench leaves more disorder than a real glass has, and the composition may really crystallise or unmix.", "cell": "Number 6 of 6. One cell's values scatter about the glass's.", "atoms_in_the_cell": {"La": 9, "N": 29, "O": 32, "Si": 31}, "structure": {"method": "A learned potential's quench, last relaxed in r²SCAN+rVV10 by our DFT code.", "cubic_cell_side_angstrom": 10.955, "positions_angstrom": {"La": [[1.92, 7.09, 10.77], [9.27, 5.35, 5.56], [7.73, 10.51, 4.72], [8.62, 10.83, 9.46], [6.71, 2.89, 2.69], [10.7, 1.9, 3.79], [4.37, 9.15, 2.61], [1.91, 4.64, 7.1], [4.59, 9.88, 9.86]], "N": [[6.52, 5.88, 8.69], [7.54, 8.31, 9.83], [4.39, 4.56, 8.77], [8.19, 7.61, 5.42], [10.31, 3.21, 10.12], [8.12, 10.04, 1.15], [1.56, 1.94, 5.5], [10.5, 8.74, 6.13], [9.08, 6.96, 7.84], [4.11, 2.31, 10.44], [9.16, 5.75, 9.96], [3.95, 6.78, 7.25], [1.94, 0.13, 10.15], [0.22, 4.65, 0.91], [6.55, 1.48, 0.83], [1.55, 0.42, 3.19], [10.46, 0.56, 0.76], [4.48, 9.6, 7.36], [0.76, 10.8, 7.45], [3.44, 10.71, 5.06], [4.6, 4.6, 2.75], [1.44, 8.75, 4.09], [10.16, 4.41, 7.58], [3.45, 4.92, 5.34], [3.26, 5.11, 0.33], [8.67, 9.9, 7.23], [10.93, 9.43, 9.86], [5.85, 9.4, 0.83], [3.97, 7.86, 4.7]], "O": [[10.14, 6.45, 2.48], [6.15, 0.15, 3.04], [5.47, 3.23, 4.81], [3.56, 7.2, 1.71], [0.83, 2.43, 7.95], [4.28, 7.41, 9.7], [10.16, 9.94, 2.99], [2.11, 8.47, 6.4], [0.55, 6.32, 5.6], [1.95, 3.77, 9.64], [8.68, 1.08, 2.8], [3.76, 0.16, 1.03], [7.82, 7.27, 1.34], [3.41, 2.38, 3.75], [5.9, 6.2, 5.28], [7.67, 2.17, 5.06], [2.38, 8.79, 8.8], [9.94, 0.42, 5.39], [10.65, 4.29, 3.71], [0.79, 6.24, 8.79], [3.19, 1.08, 7.45], [6.48, 8.42, 3.6], [5.64, 0.98, 6.27], [9.22, 1.7, 8.14], [6.51, 3.43, 7.2], [1.9, 5.57, 2.69], [6.58, 3.27, 9.82], [1.77, 2.3, 0.79], [7.7, 5.88, 3.52], [6.09, 0.64, 9.33], [8.51, 4.63, 1.35], [1.22, 9.36, 1.38]], "Si": [[1.58, 1.3, 7.03], [2.89, 9.06, 5.0], [2.91, 1.24, 0.19], [0.35, 5.22, 2.53], [10.19, 5.85, 8.55], [6.1, 4.2, 8.58], [10.24, 2.89, 8.4], [4.25, 0.11, 6.59], [1.22, 10.04, 8.92], [2.55, 1.12, 4.34], [6.93, 7.15, 4.45], [0.86, 9.87, 2.95], [8.56, 6.12, 2.14], [3.38, 8.36, 7.53], [9.63, 4.53, 0.07], [10.25, 10.37, 6.6], [7.35, 8.6, 0.51], [0.75, 7.9, 5.43], [8.97, 8.27, 6.75], [4.81, 6.28, 8.68], [6.59, 10.87, 1.47], [3.54, 3.94, 10.15], [6.34, 2.44, 5.93], [9.39, 10.89, 1.84], [5.81, 1.9, 10.34], [4.06, 3.87, 4.17], [0.91, 3.39, 10.88], [4.28, 6.42, 5.52], [0.58, 10.4, 0.18], [7.94, 6.81, 9.19], [3.48, 5.56, 1.93]]}}, "density": {"method": "The volume that VASP's r²SCAN+rVV10 gave after the learned potential's quench.", "known_error": "It was 4% from the measured density (root mean square) in 45 oxide glasses and dense films.", "g_per_cm3": 3.84}, "thermal_conductivity": {"method": "Calculated by the harmonic theory of Allen and Feldman, in r²SCAN+rVV10 without spin, by our plane-wave PAW DFT code. That relaxed the cell's atoms again at its volume, to 0.003 eV/Å, and found its force constants by perturbation theory, at 500 eV and Γ. They were interpolated to 4×4×4 wavevectors, with the long-ranged forces of the Born charges. A mode's diffusivity sums its couplings to the others by the heat flux, and we gave that sum's delta function a Gaussian's standard deviation of 1.5 meV, which is four spacings of the lower half of the modes. The modes have Bose–Einstein statistics, and the structure is frozen at every temperature. Anharmonicity, the long free paths of sound waves, any electrons' heat and a film's interfaces are left out.", "known_error": "It usually reads low, and it failed its check on films. For about 55 bulk oxide glasses at room temperature, it gave a median 0.8 of the measured value, and 0.65 to 1.1 for eight in ten. About a quarter of those were measured as diffusivities, which we multiplied by our own heat capacities. For 19 oxide and nitride films the median was 0.8 too, but that range was 0.5 to 1.6, and it predicted the changes between one laboratory's films no better than assuming none. In–Zn and In–Ga–Zn oxides read 0.45 to 0.75, and no oxide of Hf or Zr could be checked. Other temperatures are nearly unchecked, and the cold values can be much lower still, as Si₃N₄'s was at 100 K.", "at_300_k_w_per_m_k": 0.814, "along_x_y_and_z_at_300_k_w_per_m_k": [0.766, 0.833, 0.842], "by_temperature_w_per_m_k": {"100 K": 0.351, "150 K": 0.52, "200 K": 0.647, "250 K": 0.742, "300 K": 0.814, "400 K": 0.911, "500 K": 0.971, "600 K": 1.01}}, "dielectric_response": {"method": "Perturbation theory in r²SCAN+rVV10 by our DFT code, on a shifted 2×2×2 mesh, with the ions' part from the harmonic modes at Γ. One soft mode can dominate that part in a cell.", "known_error": "These weren't themselves checked against measurements. In 356 oxide cells both constants were a median 2% above those of a method in VASP, whose static constant erred by about 25% against measured oxides. That one was 1.6 to 1.8 times too high for five of nine films with much La or Zr, and only 0.4 to 0.6 of the four highest measured constants, those of Nb₂O₅, SrTa₂O₆, LaLuO₃ and a bismuth borate.", "electronic_dielectric_constant": 3.62, "static_dielectric_constant": 11.5, "mean_born_charges_e": {"La": 4.07, "N": -2.39, "O": -2.05, "Si": 3.17}}, "run_times": ["r²SCAN+rVV10 relaxation, perturbation theory with a field and Allen–Feldman sums in our DFT code (101 atoms): 403 s on 16 vCPUs (AMD EPYC)."]}